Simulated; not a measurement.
{"formula": "SrGa2S4", "space_group": "Fddd", "property": "relaxed structure and ground state", "method": {"name": "BLYP", "program": "dft", "in_general": "The crystal is relaxed with density functional theory in a plane-wave PAW code, using BLYP, a GGA functional, with spin. DFT starts from a learned potential's guess (PET-MAD or PET-OMat) where that lies near the starting structure, and from the starting structure too where the guess goes far. A few collinear magnetic orders are tried wherever a moment survives, and the relaxation keeps the starting symmetry unless such an order lowers it. All this is at 0 K, for perfectly ordered crystals, without zero-point energy, spin–orbit coupling, a Hubbard U or long-range dispersion forces."}, "values": {"volume_Å3_per_atom": 25.83, "density_g_per_cm3": 3.26, "formation_energy_eV_per_atom": -1.215, "band_gap_eV": 2.66, "least_direct_gap_eV": 2.69, "magnetic_order": "none"}, "structure": {"origin_choice": 2, "cell": {"a": 12.588, "b": 21.184, "c": 21.693}, "sites": [["Sr", "8a", 0.125, 0.125, 0.125], ["Sr", "8b", 0.125, 0.125, 0.625], ["Sr", "16g", 0.125, 0.125, 0.3734], ["Ga", "32h", 0.0872, 0.3032, 0.2499], ["Ga", "32h", 0.1233, 0.2641, 0.7504], ["S", "32h", 0.0009, 0, 0.9194], ["S", "32h", 0.001, 0.2503, 0.6696], ["S", "32h", 0.008, 0.3466, 0.4991], ["S", "32h", 0.0163, 0.0754, 0.7509]], "relaxed_in": "BLYP", "starting_structure": "a calculated one from the Materials Project", "before_relaxation": {"space_group": "Fddd", "origin_choice": 2, "cell": {"a": 12.242, "b": 20.575, "c": 20.993}, "sites": [["Sr", "8a", 0.125, 0.125, 0.125], ["Sr", "8b", 0.125, 0.125, 0.625], ["Sr", "16g", 0.125, 0.125, 0.3733], ["Ga", "32h", 0.0857, 0.3034, 0.2499], ["Ga", "32h", 0.1235, 0.2628, 0.7504], ["S", "32h", 0.001, 0, 0.9179], ["S", "32h", 0.0011, 0.2503, 0.6683], ["S", "32h", 0.0061, 0.3452, 0.499], ["S", "32h", 0.0149, 0.0772, 0.751]]}}, "notes_on_the_results": {"notes": ["Relaxed SrGa₂S₄: space group Fddd, 56 atoms in the primitive cell, 25.83 Å³ per atom, 3.26 g/cm³", "Neighbours: Sr1, Sr2 and Sr3 have 8 S at 3.21 to 3.24 Å. Ga1 and Ga2 have 4 S at 2.30 to 2.36 Å [GaS₄, with angles of 96 to 124°]. S1 and S2 have 2 Ga at 2.35 to 2.36 Å (84° apart) and 2 Sr at 3.21 to 3.24 Å. S3 and S4 have 2 Ga at 2.30 to 2.35 Å (114° apart) and 2 Sr at 3.23 Å. The shortest Ga–Ga distance is 3.15 Å.", "Formation energy: −1.215 eV per atom, from fcc Sr (space group Fm-3m), α-Ga (space group Cmce) and orthorhombic S₈ (space group Fddd).", "Magnetism: no moments survive from a start with parallel spins.", "Band gap (BLYP): 2.66 eV, indirect, from a point near k = (0, 0.78, 0) to Γ. At their nearest, the two edges' k-points lie 0.23 Å⁻¹ apart. The least direct gap is 2.69 eV, at Γ. Here k is in the reciprocal axes of the conventional cell."]}, "run_times": {"this_calculation": ["The learned potential PET-MAD, first guess at the structure, which DFT may not use (56 atoms): 9 s on 4 vCPUs (AMD EPYC).", "BLYP single point, 2 runs (56 atoms): 13 s (3×3×3 k-mesh) and 25 s (2×2×2 k-mesh, spin-polarised) on 16 vCPUs (AMD EPYC).", "BLYP relaxation (56 atoms, 2×2×2 k-mesh, 6 steps): 31 s on 16 vCPUs (Intel Xeon).", "BLYP single point with band energies, 3 runs (56 atoms, 2×2×2 k-mesh): from 24 s to 55 s (both of those: bands at 15 k-points) on 16 vCPUs, summing to 2.0 min.", "Together these used 51 vCPU-minutes."]}}